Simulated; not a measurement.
{"material": "amorphous La₀.₈Ta₀.₂O₁.₇ on 4H-SiC", "family": "amorphous insulators on GaN and silicon carbide", "design": {"channel": "4H-SiC", "host": "La", "guest": "Ta", "share": 0.2, "nitrogen": 0}, "what": "one periodic stack of amorphous La₀.₈Ta₀.₂O₁.₇ and 4H-SiC(0001), with two interfaces", "formula": "La24Ta6C120H24O63Si120", "method": "Quenched from the melt with the learned potential PET-MAD, and partly relaxed in r²SCAN with the channel's inner planes held. The barriers use this stack's line-up, HSE06 edges for the channel, and dielectric-dependent PBE0 edges for the vibrating glass. The channel is two mirrored halves, whose backs are capped with hydrogen and face each other across a gap.", "check_against_measurements": {"summary": "Barriers for holes were compared with 18 photoemission values from three groups, mostly of simple oxides on GaN. A change of insulator within one group's values was 0.63 eV off, against 1.03 eV for predicting no change, but among the metal oxides alone it was hardly better than predicting no change. Barriers for electrons failed the same check (1.6 eV off, no better than no change), and oxynitrides, the interface's own dipole and the other properties are unchecked.", "properties": {"barrier for holes": {"bar": "missed, with an error in a change of 0.63 eV, where 0.5 was allowed and predicting no change gives 1.03", "least_change_taken_as_resolved": "0.65 eV"}}, "failed": {"barrier for electrons": "an error in a change of 1.63 eV, against a bar of 0.50 and 1.60 for predicting no change"}}, "known_limit": "Against 12 measured cases on GaN and SiC, ten of this method's conduction edges were within about 0.8 eV, as often high as low. MgO's was about 3 eV too low, and that of an oxide of Al and Ti 1.5 eV too high. So a change in the barrier for electrons between insulators was no better than predicting none.", "caveats": ["By our own rule, a cell is partly crystallised if its cations' strongest Bragg peak is over half a perfect crystal's. Glassy ones have 0.15 to 0.4 of it, and some lie between.", "The hybrid's gaps of these glasses can miss those of real films by about 2 eV either way. Silica's is 9.9 eV against a measured 8.9 (Afanas'ev and Stesmans, 2000), and MgO's barriers on GaN are 2.3 eV for holes and 0.1 for electrons, against a measured 1.2 and 2.8 (Supardan and colleagues, 2019)."], "quench_ps": 13.8, "partly_crystallised": false, "strongest_bragg_peak_of_the_cations": 0.312, "barriers_ev": {"electrons": 0.971, "holes": 1.378}, "r2scan_gap_at_one_k_point_ev": 1.464, "largest_force_left_ev_angstrom": 0.221, "structure_from_learned_potential": {"lattice_angstrom": [[9.228, 5.328, 0.0], [-9.228, 5.328, 0.0], [0.0, 0.0, 45.695]], "sites_fractional": [["Si", 0.9995, 0.4971, 0.6029], ["Si", 0.1636, 0.8368, 0.6007], ["Si", 0.0038, 0.0046, 0.5987], ["Si", 0.1706, 0.3353, 0.5993], ["Si", 0.3294, 0.6677, 0.6007], ["Si", 0.3351, 0.1667, 0.5934], ["Si", 0.4994, 0.4955, 0.6009], ["Si", 0.6565, 0.8266, 0.5997], ["Si", 0.494, 0.9974, 0.6003], ["Si", 0.6661, 0.3284, 0.6012], ["Si", 0.8304, 0.6648, 0.6017], ["Si", 0.828, 0.1609, 0.6004], ["C", 0.1627, 0.6671, 0.5872], ["C", 0.3305, 0.9972, 0.5846], ["C", 0.1677, 0.1689, 0.5842], ["C", 0.3355, 0.5024, 0.5864], ["C", 0.4949, 0.8325, 0.5858], ["C", 0.5035, 0.3341, 0.5853], ["C", 0.6639, 0.6628, 0.5865], ["C", 0.8304, 0.9957, 0.5866], ["C", 0.6634, 0.1629, 0.5862], ["C", 0.8327, 0.4982, 0.5877], ["C", 0.9967, 0.8331, 0.5865], ["C", 0.9988, 0.3301, 0.5871], ["Si", 0.1655, 0.6665, 0.5455], ["Si", 0.3329, 0.999, 0.5439], ["Si", 0.1666, 0.1671, 0.5435], ["Si", 0.3341, 0.5011, 0.545], ["Si", 0.4989, 0.8332, 0.5448], ["Si", 0.5012, 0.334, 0.5442], ["Si", 0.6661, 0.6658, 0.5451], ["Si", 0.8325, 0.9991, 0.545], ["Si", 0.6663, 0.1661, 0.545], ["Si", 0.8335, 0.4998, 0.5458], ["Si", 0.9989, 0.8325, 0.545], ["Si", 0.9996, 0.3331, 0.5454], ["C", 0.1667, 0.5, 0.531], ["C", 0.3333, 0.8333, 0.531], ["C", 0.1667, 1.0, 0.531], ["C", 0.3333, 0.3333, 0.531], ["C", 0.5, 0.6667, 0.531], ["C", 0.5, 0.1667, 0.531], ["C", 0.6667, 0.5, 0.531], ["C", 0.8333, 0.8333, 0.531], ["C", 0.6667, 1.0, 0.531], ["C", 0.8333, 0.3333, 0.531], ["C", 0.0, 0.6667, 0.531], ["C", 0.0, 0.1667, 0.531], ["Si", 0.1667, 0.5, 0.4895], ["Si", 0.3333, 0.8333, 0.4895], ["Si", 0.1667, 1.0, 0.4895], ["Si", 0.3333, 0.3333, 0.4895], ["Si", 0.5, 0.6667, 0.4895], ["Si", 0.5, 0.1667, 0.4895], ["Si", 0.6667, 0.5, 0.4895], ["Si", 0.8333, 0.8333, 0.4895], ["Si", 0.6667, 1.0, 0.4895], ["Si", 0.8333, 0.3333, 0.4895], ["Si", 0.0, 0.6667, 0.4895], ["Si", 0.0, 0.1667, 0.4895], ["C", 0.1667, 0.6667, 0.4757], ["C", 0.3333, 0.0, 0.4757], ["C", 0.1667, 0.1667, 0.4757], ["C", 0.3333, 0.5, 0.4757], ["C", 0.5, 0.8333, 0.4757], ["C", 0.5, 0.3333, 0.4757], ["C", 0.6667, 0.6667, 0.4757], ["C", 0.8333, 0.0, 0.4757], ["C", 0.6667, 0.1667, 0.4757], ["C", 0.8333, 0.5, 0.4757], ["C", 0.0, 0.8333, 0.4757], ["C", 0.0, 0.3333, 0.4757], ["Si", 0.1667, 0.6667, 0.4344], ["Si", 0.3333, 0.0, 0.4344], ["Si", 0.1667, 0.1667, 0.4344], ["Si", 0.3333, 0.5, 0.4344], ["Si", 0.5, 0.8333, 0.4344], ["Si", 0.5, 0.3333, 0.4344], ["Si", 0.6667, 0.6667, 0.4344], ["Si", 0.8333, 0.0, 0.4344], ["Si", 0.6667, 0.1667, 0.4344], ["Si", 0.8333, 0.5, 0.4344], ["Si", 0.0, 0.8333, 0.4344], ["Si", 0.0, 0.3333, 0.4344], ["C", 1.0, 0.5, 0.4208], ["C", 0.1667, 0.8333, 0.4208], ["C", 0.0, 0.0, 0.4208], ["C", 0.1667, 0.3333, 0.4208], ["C", 0.3333, 0.6667, 0.4208], ["C", 0.3333, 0.1667, 0.4208], ["C", 0.5, 0.5, 0.4208], ["C", 0.6667, 0.8333, 0.4208], ["C", 0.5, 1.0, 0.4208], ["C", 0.6667, 0.3333, 0.4208], ["C", 0.8333, 0.6667, 0.4208], ["C", 0.8333, 0.1667, 0.4208], ["Si", 1.0, 0.5, 0.3793], ["Si", 0.1667, 0.8333, 0.3793], ["Si", 0.0, 0.0, 0.3793], ["Si", 0.1667, 0.3333, 0.3793], ["Si", 0.3333, 0.6667, 0.3793], ["Si", 0.3333, 0.1667, 0.3793], ["Si", 0.5, 0.5, 0.3793], ["Si", 0.6667, 0.8333, 0.3793], ["Si", 0.5, 1.0, 0.3793], ["Si", 0.6667, 0.3333, 0.3793], ["Si", 0.8333, 0.6667, 0.3793], ["Si", 0.8333, 0.1667, 0.3793], ["C", 0.1667, 0.6667, 0.3655], ["C", 0.3333, 0.0, 0.3655], ["C", 0.1667, 0.1667, 0.3655], ["C", 0.3333, 0.5, 0.3655], ["C", 0.5, 0.8333, 0.3655], ["C", 0.5, 0.3333, 0.3655], ["C", 0.6667, 0.6667, 0.3655], ["C", 0.8333, 0.0, 0.3655], ["C", 0.6667, 0.1667, 0.3655], ["C", 0.8333, 0.5, 0.3655], ["C", 0.0, 0.8333, 0.3655], ["C", 0.0, 0.3333, 0.3655], ["H", 0.1667, 0.6667, 0.3421], ["H", 0.3333, 0.0, 0.3421], ["H", 0.1667, 0.1667, 0.3421], ["H", 0.3333, 0.5, 0.3421], ["H", 0.5, 0.8333, 0.3421], ["H", 0.5, 0.3333, 0.3421], ["H", 0.6667, 0.6667, 0.3421], ["H", 0.8333, 0.0, 0.3421], ["H", 0.6667, 0.1667, 0.3421], ["H", 0.8333, 0.5, 0.3421], ["H", 0.0, 0.8333, 0.3421], ["H", 0.0, 0.3333, 0.3421], ["Si", 0.0011, 0.5026, 0.9997], ["Si", 0.1663, 0.8355, 0.0013], ["Si", 0.0009, 0.0046, 0.9985], ["Si", 0.1698, 0.3353, 0.999], ["Si", 0.3357, 0.6698, 0.0054], ["Si", 0.3313, 0.1646, 0.9996], ["Si", 0.5055, 0.5054, 0.9995], ["Si", 0.6689, 0.8357, 0.0011], ["Si", 0.4967, 0.0014, 0.0005], ["Si", 0.6664, 0.3355, 0.9971], ["Si", 0.8333, 0.6713, 0.9998], ["Si", 0.8342, 0.1689, 0.9981], ["C", 0.1662, 0.6684, 0.0148], ["C", 0.3323, 0.0013, 0.0149], ["C", 0.1682, 0.1692, 0.0135], ["C", 0.3363, 0.5007, 0.014], ["C", 0.5027, 0.8376, 0.0147], ["C", 0.4996, 0.3344, 0.0124], ["C", 0.6676, 0.6689, 0.0147], ["C", 0.8343, 0.0035, 0.0136], ["C", 0.6668, 0.1692, 0.0125], ["C", 0.8331, 0.5021, 0.0127], ["C", 0.9999, 0.8363, 0.0135], ["C", 0.0019, 0.3353, 0.0129], ["Si", 0.1663, 0.6667, 0.0559], ["Si", 0.3331, 0.0007, 0.0555], ["Si", 0.1668, 0.167, 0.0547], ["Si", 0.3338, 0.4996, 0.0554], ["Si", 0.5007, 0.8343, 0.0558], ["Si", 0.5001, 0.3334, 0.0543], ["Si", 0.667, 0.6668, 0.0554], ["Si", 0.8339, 0.001, 0.0547], ["Si", 0.6671, 0.1676, 0.0543], ["Si", 0.8329, 0.4999, 0.0544], ["Si", 0.9997, 0.8341, 0.0549], ["Si", 0.9999, 0.333, 0.0545], ["C", 0.1667, 0.5, 0.0688], ["C", 0.3333, 0.8333, 0.0688], ["C", 0.1667, 1.0, 0.0688], ["C", 0.3333, 0.3333, 0.0688], ["C", 0.5, 0.6667, 0.0688], ["C", 0.5, 0.1667, 0.0688], ["C", 0.6667, 0.5, 0.0688], ["C", 0.8333, 0.8333, 0.0688], ["C", 0.6667, 1.0, 0.0688], ["C", 0.8333, 0.3333, 0.0688], ["C", 0.0, 0.6667, 0.0688], ["C", 0.0, 0.1667, 0.0688], ["Si", 0.1667, 0.5, 0.1102], ["Si", 0.3333, 0.8333, 0.1102], ["Si", 0.1667, 1.0, 0.1102], ["Si", 0.3333, 0.3333, 0.1102], ["Si", 0.5, 0.6667, 0.1102], ["Si", 0.5, 0.1667, 0.1102], ["Si", 0.6667, 0.5, 0.1102], ["Si", 0.8333, 0.8333, 0.1102], ["Si", 0.6667, 1.0, 0.1102], ["Si", 0.8333, 0.3333, 0.1102], ["Si", 0.0, 0.6667, 0.1102], ["Si", 0.0, 0.1667, 0.1102], ["C", 0.1667, 0.6667, 0.124], ["C", 0.3333, 0.0, 0.124], ["C", 0.1667, 0.1667, 0.124], ["C", 0.3333, 0.5, 0.124], ["C", 0.5, 0.8333, 0.124], ["C", 0.5, 0.3333, 0.124], ["C", 0.6667, 0.6667, 0.124], ["C", 0.8333, 0.0, 0.124], ["C", 0.6667, 0.1667, 0.124], ["C", 0.8333, 0.5, 0.124], ["C", 0.0, 0.8333, 0.124], ["C", 0.0, 0.3333, 0.124], ["Si", 0.1667, 0.6667, 0.1653], ["Si", 0.3333, 0.0, 0.1653], ["Si", 0.1667, 0.1667, 0.1653], ["Si", 0.3333, 0.5, 0.1653], ["Si", 0.5, 0.8333, 0.1653], ["Si", 0.5, 0.3333, 0.1653], ["Si", 0.6667, 0.6667, 0.1653], ["Si", 0.8333, 0.0, 0.1653], ["Si", 0.6667, 0.1667, 0.1653], ["Si", 0.8333, 0.5, 0.1653], ["Si", 0.0, 0.8333, 0.1653], ["Si", 0.0, 0.3333, 0.1653], ["C", 1.0, 0.5, 0.179], ["C", 0.1667, 0.8333, 0.179], ["C", 0.0, 0.0, 0.179], ["C", 0.1667, 0.3333, 0.179], ["C", 0.3333, 0.6667, 0.179], ["C", 0.3333, 0.1667, 0.179], ["C", 0.5, 0.5, 0.179], ["C", 0.6667, 0.8333, 0.179], ["C", 0.5, 1.0, 0.179], ["C", 0.6667, 0.3333, 0.179], ["C", 0.8333, 0.6667, 0.179], ["C", 0.8333, 0.1667, 0.179], ["Si", 1.0, 0.5, 0.2204], ["Si", 0.1667, 0.8333, 0.2204], ["Si", 0.0, 0.0, 0.2204], ["Si", 0.1667, 0.3333, 0.2204], ["Si", 0.3333, 0.6667, 0.2204], ["Si", 0.3333, 0.1667, 0.2204], ["Si", 0.5, 0.5, 0.2204], ["Si", 0.6667, 0.8333, 0.2204], ["Si", 0.5, 1.0, 0.2204], ["Si", 0.6667, 0.3333, 0.2204], ["Si", 0.8333, 0.6667, 0.2204], ["Si", 0.8333, 0.1667, 0.2204], ["C", 0.1667, 0.6667, 0.2342], ["C", 0.3333, 0.0, 0.2342], ["C", 0.1667, 0.1667, 0.2342], ["C", 0.3333, 0.5, 0.2342], ["C", 0.5, 0.8333, 0.2342], ["C", 0.5, 0.3333, 0.2342], ["C", 0.6667, 0.6667, 0.2342], ["C", 0.8333, 0.0, 0.2342], ["C", 0.6667, 0.1667, 0.2342], ["C", 0.8333, 0.5, 0.2342], ["C", 0.0, 0.8333, 0.2342], ["C", 0.0, 0.3333, 0.2342], ["H", 0.1667, 0.6667, 0.2576], ["H", 0.3333, 0.0, 0.2576], ["H", 0.1667, 0.1667, 0.2576], ["H", 0.3333, 0.5, 0.2576], ["H", 0.5, 0.8333, 0.2576], ["H", 0.5, 0.3333, 0.2576], ["H", 0.6667, 0.6667, 0.2576], ["H", 0.8333, 0.0, 0.2576], ["H", 0.6667, 0.1667, 0.2576], ["H", 0.8333, 0.5, 0.2576], ["H", 0.0, 0.8333, 0.2576], ["H", 0.0, 0.3333, 0.2576], ["La", 0.0165, 0.1722, 0.9275], ["O", 0.8921, 0.9869, 0.8182], ["O", 0.0666, 0.7056, 0.7155], ["O", 0.1595, 0.2158, 0.8005], ["Ta", 0.7184, 0.5474, 0.7671], ["O", 0.5718, 0.2343, 0.8482], ["La", 0.4666, 0.3382, 0.9262], ["O", 0.2312, 0.2911, 0.691], ["O", 0.6661, 0.3413, 0.9616], ["La", 0.6539, 0.8501, 0.8056], ["O", 0.8043, 0.8682, 0.9139], ["O", 0.5414, 0.3721, 0.7634], ["O", 0.9855, 0.4012, 0.7529], ["O", 0.5806, 0.6102, 0.6947], ["O", 0.1822, 0.986, 0.9075], ["O", 0.9488, 0.2884, 0.8205], ["Ta", 0.0999, 0.2645, 0.8349], ["La", 0.2366, 0.7724, 0.6739], ["O", 0.6517, 0.6804, 0.7678], ["La", 0.4998, 0.1595, 0.7977], ["O", 0.263, 0.7229, 0.8551], ["O", 0.2235, 0.4546, 0.8429], ["O", 0.1326, 0.5161, 0.6972], ["O", 0.8241, 0.6674, 0.6375], ["La", 0.6376, 0.8278, 0.7231], ["O", 0.1821, 0.9791, 0.6997], ["O", 0.5957, 0.0237, 0.8144], ["O", 0.8584, 0.8069, 0.7092], ["La", 0.7415, 0.1674, 0.856], ["Ta", 0.2985, 0.9745, 0.9363], ["O", 0.4969, 0.4724, 0.6366], ["O", 0.0906, 0.4287, 0.913], ["O", 0.5175, 0.5205, 0.9637], ["O", 0.8577, 0.4438, 0.8706], ["O", 0.5664, 0.9322, 0.8753], ["O", 0.7922, 0.0366, 0.6936], ["La", 0.9023, 0.8807, 0.8657], ["La", 0.6211, 0.1002, 0.6738], ["O", 0.8158, 0.1465, 0.6361], ["La", 0.6569, 0.4777, 0.8564], ["O", 0.5078, 0.6785, 0.9197], ["La", 0.6852, 0.476, 0.6741], ["La", 0.1008, 0.953, 0.7983], ["O", 0.701, 0.5543, 0.9123], ["O", 0.8199, 0.6828, 0.9644], ["O", 0.4452, 0.4228, 0.8809], ["Ta", 0.9698, 0.4943, 0.7205], ["O", 0.0047, 0.0195, 0.9638], ["La", 0.8563, 0.4011, 0.9245], ["La", 0.3565, 0.9631, 0.8672], ["O", 0.1703, 0.8653, 0.6358], ["La", 0.8329, 0.8827, 0.6615], ["O", 0.186, 0.349, 0.9634], ["La", 0.0424, 0.5748, 0.8383], ["La", 0.945, 0.1702, 0.7682], ["La", 0.6144, 0.9707, 0.926], ["O", 0.4747, 0.9849, 0.9654], ["La", 0.0057, 0.2942, 0.668], ["O", 0.1718, 0.8353, 0.9658], ["O", 0.3264, 0.1457, 0.9636], ["O", 0.3229, 0.6683, 0.6362], ["O", 0.1897, 0.3325, 0.6347], ["O", 0.6547, 0.3149, 0.6366], ["O", 0.6372, 0.8138, 0.6349], ["O", 0.0287, 0.0314, 0.6343], ["O", 0.9579, 0.7578, 0.7646], ["O", 0.8388, 0.3555, 0.6938], ["La", 0.2508, 0.5948, 0.9409], ["O", 0.764, 0.5059, 0.8037], ["O", 0.4825, 0.2329, 0.69], ["O", 0.0042, 0.7726, 0.8416], ["O", 0.807, 0.1762, 0.9052], ["O", 0.4738, 0.1204, 0.9152], ["O", 0.2986, 0.038, 0.8257], ["Ta", 0.6909, 0.699, 0.9359], ["O", 0.7267, 0.988, 0.7621], ["O", 0.6557, 0.7092, 0.8479], ["O", 0.3063, 0.0455, 0.7644], ["O", 0.4631, 0.8527, 0.6959], ["O", 0.4723, 0.9943, 0.6356], ["O", 0.7974, 0.5135, 0.732], ["O", 0.0052, 0.487, 0.6382], ["La", 0.3333, 0.2138, 0.7312], ["O", 0.8361, 0.1722, 0.9624], ["O", 0.0168, 0.5177, 0.9644], ["Ta", 0.0275, 0.8649, 0.7282], ["La", 0.2747, 0.1502, 0.658], ["O", 0.3265, 0.8279, 0.9181], ["O", 0.0566, 0.0423, 0.7468], ["La", 0.3751, 0.5395, 0.6706], ["La", 0.4291, 0.6428, 0.8705], ["O", 0.0404, 0.1477, 0.8689], ["O", 0.6611, 0.8278, 0.9656]]}, "structure_after_r2scan": {"lattice_angstrom": [[9.228, 5.328, 0.0], [-9.228, 5.328, 0.0], [0.0, 0.0, 45.695]], "sites_fractional": [["Si", 0.0007, 0.4974, 0.6034], ["Si", 0.1613, 0.8339, 0.6006], ["Si", 0.0024, 0.0033, 0.5987], ["Si", 0.1709, 0.337, 0.5993], ["Si", 0.3309, 0.6671, 0.6006], ["Si", 0.3347, 0.1666, 0.5883], ["Si", 0.4991, 0.4964, 0.6007], ["Si", 0.6598, 0.8287, 0.6003], ["Si", 0.4952, 0.9974, 0.6001], ["Si", 0.6661, 0.3267, 0.6011], ["Si", 0.8287, 0.6607, 0.6015], ["Si", 0.8285, 0.1619, 0.6001], ["C", 0.1639, 0.6671, 0.5872], ["C", 0.3298, 0.9971, 0.5849], ["C", 0.1679, 0.1686, 0.5844], ["C", 0.3355, 0.502, 0.5861], ["C", 0.4967, 0.8327, 0.5861], ["C", 0.5025, 0.3331, 0.5854], ["C", 0.6641, 0.663, 0.5866], ["C", 0.8316, 0.997, 0.5863], ["C", 0.6634, 0.1624, 0.586], ["C", 0.8325, 0.4963, 0.5877], ["C", 0.9954, 0.8315, 0.5867], ["C", 0.9993, 0.3307, 0.5871], ["Si", 0.1652, 0.6661, 0.5457], ["Si", 0.3327, 0.9981, 0.5433], ["Si", 0.1657, 0.167, 0.543], ["Si", 0.3341, 0.5015, 0.545], ["Si", 0.4998, 0.8333, 0.545], ["Si", 0.502, 0.3348, 0.5436], ["Si", 0.666, 0.6661, 0.5453], ["Si", 0.8323, 0.9987, 0.545], ["Si", 0.6668, 0.1659, 0.545], ["Si", 0.8339, 0.4992, 0.5459], ["Si", 0.9979, 0.8316, 0.5452], ["Si", 0.9997, 0.3337, 0.5455], ["C", 0.1667, 0.5, 0.531], ["C", 0.3333, 0.8333, 0.531], ["C", 0.1667, 1.0, 0.531], ["C", 0.3333, 0.3333, 0.531], ["C", 0.5, 0.6667, 0.531], ["C", 0.5, 0.1667, 0.531], ["C", 0.6667, 0.5, 0.531], ["C", 0.8333, 0.8333, 0.531], ["C", 0.6667, 1.0, 0.531], ["C", 0.8333, 0.3333, 0.531], ["C", 0.0, 0.6667, 0.531], ["C", 0.0, 0.1667, 0.531], ["Si", 0.1667, 0.5, 0.4895], ["Si", 0.3333, 0.8333, 0.4895], ["Si", 0.1667, 1.0, 0.4895], ["Si", 0.3333, 0.3333, 0.4895], ["Si", 0.5, 0.6667, 0.4895], ["Si", 0.5, 0.1667, 0.4895], ["Si", 0.6667, 0.5, 0.4895], ["Si", 0.8333, 0.8333, 0.4895], ["Si", 0.6667, 1.0, 0.4895], ["Si", 0.8333, 0.3333, 0.4895], ["Si", 0.0, 0.6667, 0.4895], ["Si", 0.0, 0.1667, 0.4895], ["C", 0.1667, 0.6667, 0.4757], ["C", 0.3333, 0.0, 0.4757], ["C", 0.1667, 0.1667, 0.4757], ["C", 0.3333, 0.5, 0.4757], ["C", 0.5, 0.8333, 0.4757], ["C", 0.5, 0.3333, 0.4757], ["C", 0.6667, 0.6667, 0.4757], ["C", 0.8333, 0.0, 0.4757], ["C", 0.6667, 0.1667, 0.4757], ["C", 0.8333, 0.5, 0.4757], ["C", 0.0, 0.8333, 0.4757], ["C", 0.0, 0.3333, 0.4757], ["Si", 0.1667, 0.6667, 0.4344], ["Si", 0.3333, 0.0, 0.4344], ["Si", 0.1667, 0.1667, 0.4344], ["Si", 0.3333, 0.5, 0.4344], ["Si", 0.5, 0.8333, 0.4344], ["Si", 0.5, 0.3333, 0.4344], ["Si", 0.6667, 0.6667, 0.4344], ["Si", 0.8333, 0.0, 0.4344], ["Si", 0.6667, 0.1667, 0.4344], ["Si", 0.8333, 0.5, 0.4344], ["Si", 0.0, 0.8333, 0.4344], ["Si", 0.0, 0.3333, 0.4344], ["C", 1.0, 0.5, 0.4208], ["C", 0.1667, 0.8333, 0.4208], ["C", 0.0, 0.0, 0.4208], ["C", 0.1667, 0.3333, 0.4208], ["C", 0.3333, 0.6667, 0.4208], ["C", 0.3333, 0.1667, 0.4208], ["C", 0.5, 0.5, 0.4208], ["C", 0.6667, 0.8333, 0.4208], ["C", 0.5, 1.0, 0.4208], ["C", 0.6667, 0.3333, 0.4208], ["C", 0.8333, 0.6667, 0.4208], ["C", 0.8333, 0.1667, 0.4208], ["Si", 1.0, 0.5, 0.3793], ["Si", 0.1667, 0.8333, 0.3793], ["Si", 0.0, 0.0, 0.3793], ["Si", 0.1667, 0.3333, 0.3793], ["Si", 0.3333, 0.6667, 0.3793], ["Si", 0.3333, 0.1667, 0.3793], ["Si", 0.5, 0.5, 0.3793], ["Si", 0.6667, 0.8333, 0.3793], ["Si", 0.5, 1.0, 0.3793], ["Si", 0.6667, 0.3333, 0.3793], ["Si", 0.8333, 0.6667, 0.3793], ["Si", 0.8333, 0.1667, 0.3793], ["C", 0.1667, 0.6667, 0.3655], ["C", 0.3333, 0.0, 0.3655], ["C", 0.1667, 0.1667, 0.3655], ["C", 0.3333, 0.5, 0.3655], ["C", 0.5, 0.8333, 0.3655], ["C", 0.5, 0.3333, 0.3655], ["C", 0.6667, 0.6667, 0.3655], ["C", 0.8333, 0.0, 0.3655], ["C", 0.6667, 0.1667, 0.3655], ["C", 0.8333, 0.5, 0.3655], ["C", 0.0, 0.8333, 0.3655], ["C", 0.0, 0.3333, 0.3655], ["H", 0.1667, 0.6667, 0.3421], ["H", 0.3333, 0.0, 0.3421], ["H", 0.1667, 0.1667, 0.3421], ["H", 0.3333, 0.5, 0.3421], ["H", 0.5, 0.8333, 0.3421], ["H", 0.5, 0.3333, 0.3421], ["H", 0.6667, 0.6667, 0.3421], ["H", 0.8333, 0.0, 0.3421], ["H", 0.6667, 0.1667, 0.3421], ["H", 0.8333, 0.5, 0.3421], ["H", 0.0, 0.8333, 0.3421], ["H", 0.0, 0.3333, 0.3421], ["Si", 0.9987, 0.4985, 0.9996], ["Si", 0.1667, 0.835, 0.0008], ["Si", 0.0006, 0.0024, 0.9987], ["Si", 0.167, 0.3312, 0.9988], ["Si", 0.3363, 0.6696, 0.0099], ["Si", 0.3308, 0.1623, 0.9995], ["Si", 0.507, 0.505, 0.9994], ["Si", 0.6699, 0.8345, 0.0008], ["Si", 0.4968, 0.0006, 0.0001], ["Si", 0.6669, 0.3343, 0.9973], ["Si", 0.8337, 0.6706, 0.9998], ["Si", 0.8334, 0.1667, 0.9978], ["C", 0.1664, 0.6666, 0.0142], ["C", 0.3324, 0.9996, 0.0147], ["C", 0.1682, 0.1677, 0.0135], ["C", 0.3354, 0.5005, 0.0132], ["C", 0.5031, 0.8367, 0.0146], ["C", 0.4992, 0.3332, 0.0122], ["C", 0.6679, 0.6683, 0.0148], ["C", 0.834, 0.0019, 0.0135], ["C", 0.6665, 0.1675, 0.0124], ["C", 0.8334, 0.5014, 0.0127], ["C", 0.0008, 0.835, 0.0135], ["C", 0.0009, 0.333, 0.013], ["Si", 0.1655, 0.6664, 0.0562], ["Si", 0.3331, 0.0008, 0.0553], ["Si", 0.1663, 0.1664, 0.0546], ["Si", 0.3335, 0.4988, 0.0558], ["Si", 0.5016, 0.835, 0.0563], ["Si", 0.5003, 0.3331, 0.0541], ["Si", 0.6675, 0.6668, 0.0553], ["Si", 0.834, 0.0006, 0.0545], ["Si", 0.6668, 0.1674, 0.0541], ["Si", 0.8326, 0.4994, 0.0543], ["Si", 0.9999, 0.8342, 0.0547], ["Si", 0.9991, 0.3319, 0.0543], ["C", 0.1667, 0.5, 0.0688], ["C", 0.3333, 0.8333, 0.0688], ["C", 0.1667, 1.0, 0.0688], ["C", 0.3333, 0.3333, 0.0688], ["C", 0.5, 0.6667, 0.0688], ["C", 0.5, 0.1667, 0.0688], ["C", 0.6667, 0.5, 0.0688], ["C", 0.8333, 0.8333, 0.0688], ["C", 0.6667, 1.0, 0.0688], ["C", 0.8333, 0.3333, 0.0688], ["C", 0.0, 0.6667, 0.0688], ["C", 0.0, 0.1667, 0.0688], ["Si", 0.1667, 0.5, 0.1102], ["Si", 0.3333, 0.8333, 0.1102], ["Si", 0.1667, 1.0, 0.1102], ["Si", 0.3333, 0.3333, 0.1102], ["Si", 0.5, 0.6667, 0.1102], ["Si", 0.5, 0.1667, 0.1102], ["Si", 0.6667, 0.5, 0.1102], ["Si", 0.8333, 0.8333, 0.1102], ["Si", 0.6667, 1.0, 0.1102], ["Si", 0.8333, 0.3333, 0.1102], ["Si", 0.0, 0.6667, 0.1102], ["Si", 0.0, 0.1667, 0.1102], ["C", 0.1667, 0.6667, 0.124], ["C", 0.3333, 0.0, 0.124], ["C", 0.1667, 0.1667, 0.124], ["C", 0.3333, 0.5, 0.124], ["C", 0.5, 0.8333, 0.124], ["C", 0.5, 0.3333, 0.124], ["C", 0.6667, 0.6667, 0.124], ["C", 0.8333, 0.0, 0.124], ["C", 0.6667, 0.1667, 0.124], ["C", 0.8333, 0.5, 0.124], ["C", 0.0, 0.8333, 0.124], ["C", 0.0, 0.3333, 0.124], ["Si", 0.1667, 0.6667, 0.1653], ["Si", 0.3333, 0.0, 0.1653], ["Si", 0.1667, 0.1667, 0.1653], ["Si", 0.3333, 0.5, 0.1653], ["Si", 0.5, 0.8333, 0.1653], ["Si", 0.5, 0.3333, 0.1653], ["Si", 0.6667, 0.6667, 0.1653], ["Si", 0.8333, 0.0, 0.1653], ["Si", 0.6667, 0.1667, 0.1653], ["Si", 0.8333, 0.5, 0.1653], ["Si", 0.0, 0.8333, 0.1653], ["Si", 0.0, 0.3333, 0.1653], ["C", 1.0, 0.5, 0.179], ["C", 0.1667, 0.8333, 0.179], ["C", 0.0, 0.0, 0.179], ["C", 0.1667, 0.3333, 0.179], ["C", 0.3333, 0.6667, 0.179], ["C", 0.3333, 0.1667, 0.179], ["C", 0.5, 0.5, 0.179], ["C", 0.6667, 0.8333, 0.179], ["C", 0.5, 1.0, 0.179], ["C", 0.6667, 0.3333, 0.179], ["C", 0.8333, 0.6667, 0.179], ["C", 0.8333, 0.1667, 0.179], ["Si", 1.0, 0.5, 0.2204], ["Si", 0.1667, 0.8333, 0.2204], ["Si", 0.0, 0.0, 0.2204], ["Si", 0.1667, 0.3333, 0.2204], ["Si", 0.3333, 0.6667, 0.2204], ["Si", 0.3333, 0.1667, 0.2204], ["Si", 0.5, 0.5, 0.2204], ["Si", 0.6667, 0.8333, 0.2204], ["Si", 0.5, 1.0, 0.2204], ["Si", 0.6667, 0.3333, 0.2204], ["Si", 0.8333, 0.6667, 0.2204], ["Si", 0.8333, 0.1667, 0.2204], ["C", 0.1667, 0.6667, 0.2342], ["C", 0.3333, 0.0, 0.2342], ["C", 0.1667, 0.1667, 0.2342], ["C", 0.3333, 0.5, 0.2342], ["C", 0.5, 0.8333, 0.2342], ["C", 0.5, 0.3333, 0.2342], ["C", 0.6667, 0.6667, 0.2342], ["C", 0.8333, 0.0, 0.2342], ["C", 0.6667, 0.1667, 0.2342], ["C", 0.8333, 0.5, 0.2342], ["C", 0.0, 0.8333, 0.2342], ["C", 0.0, 0.3333, 0.2342], ["H", 0.1667, 0.6667, 0.2576], ["H", 0.3333, 0.0, 0.2576], ["H", 0.1667, 0.1667, 0.2576], ["H", 0.3333, 0.5, 0.2576], ["H", 0.5, 0.8333, 0.2576], ["H", 0.5, 0.3333, 0.2576], ["H", 0.6667, 0.6667, 0.2576], ["H", 0.8333, 0.0, 0.2576], ["H", 0.6667, 0.1667, 0.2576], ["H", 0.8333, 0.5, 0.2576], ["H", 0.0, 0.8333, 0.2576], ["H", 0.0, 0.3333, 0.2576], ["La", 0.0153, 0.1622, 0.9274], ["O", 0.8843, 0.9575, 0.8175], ["O", 0.066, 0.6881, 0.7156], ["O", 0.1608, 0.1917, 0.8033], ["Ta", 0.728, 0.5349, 0.7687], ["O", 0.5599, 0.2125, 0.843], ["La", 0.4689, 0.3332, 0.9279], ["O", 0.2316, 0.2681, 0.6892], ["O", 0.6682, 0.3399, 0.9617], ["La", 0.6493, 0.8293, 0.8058], ["O", 0.804, 0.8685, 0.9141], ["O", 0.552, 0.3559, 0.7659], ["O", 0.9829, 0.3771, 0.7532], ["O", 0.5677, 0.5733, 0.6974], ["O", 0.1796, 0.9767, 0.9079], ["O", 0.9833, 0.3041, 0.8255], ["Ta", 0.1335, 0.2717, 0.837], ["La", 0.2259, 0.7523, 0.6732], ["O", 0.6521, 0.6596, 0.7695], ["La", 0.5133, 0.1358, 0.7931], ["O", 0.2517, 0.6957, 0.8567], ["O", 0.2876, 0.4552, 0.8382], ["O", 0.1331, 0.497, 0.6972], ["O", 0.8224, 0.6575, 0.6374], ["La", 0.6379, 0.8029, 0.7221], ["O", 0.1749, 0.9636, 0.6973], ["O", 0.6902, 0.077, 0.8063], ["O", 0.8595, 0.7866, 0.7091], ["La", 0.747, 0.1688, 0.8545], ["Ta", 0.2995, 0.9686, 0.9359], ["O", 0.4976, 0.4708, 0.6361], ["O", 0.0993, 0.4357, 0.9118], ["O", 0.5179, 0.5212, 0.9638], ["O", 0.8418, 0.4326, 0.8706], ["O", 0.5614, 0.924, 0.8707], ["O", 0.7923, 0.0171, 0.6917], ["La", 0.9025, 0.8747, 0.8655], ["La", 0.62, 0.0748, 0.6735], ["O", 0.8154, 0.1506, 0.6356], ["La", 0.6353, 0.4536, 0.8555], ["O", 0.5081, 0.6771, 0.9204], ["La", 0.6862, 0.4607, 0.6751], ["La", 0.1109, 0.9407, 0.7972], ["O", 0.7004, 0.5532, 0.9124], ["O", 0.8205, 0.6832, 0.9645], ["O", 0.4376, 0.4009, 0.8833], ["Ta", 0.9705, 0.4749, 0.7211], ["O", 0.0046, 0.0142, 0.9638], ["La", 0.8538, 0.393, 0.9245], ["La", 0.3362, 0.9403, 0.8658], ["O", 0.1682, 0.8624, 0.6357], ["La", 0.8466, 0.8689, 0.6616], ["O", 0.1844, 0.3438, 0.9632], ["La", 0.0296, 0.5699, 0.8382], ["La", 0.9199, 0.1459, 0.7756], ["La", 0.611, 0.964, 0.9245], ["O", 0.4758, 0.9788, 0.9651], ["La", 0.005, 0.275, 0.6684], ["O", 0.1727, 0.8285, 0.9654], ["O", 0.3251, 0.1392, 0.9635], ["O", 0.3273, 0.6644, 0.636], ["O", 0.1899, 0.332, 0.6344], ["O", 0.6478, 0.3091, 0.6362], ["O", 0.6507, 0.8232, 0.6356], ["O", 0.0306, 0.0345, 0.6341], ["O", 0.9658, 0.7456, 0.7649], ["O", 0.8383, 0.3378, 0.6941], ["La", 0.2469, 0.5865, 0.9417], ["O", 0.7864, 0.5078, 0.8055], ["O", 0.481, 0.216, 0.6899], ["O", 0.0377, 0.7921, 0.8446], ["O", 0.8109, 0.1701, 0.9046], ["O", 0.4752, 0.1147, 0.915], ["O", 0.3181, 0.9692, 0.8177], ["Ta", 0.6917, 0.6968, 0.9359], ["O", 0.7181, 0.949, 0.7607], ["O", 0.6582, 0.6959, 0.8486], ["O", 0.3065, 0.0307, 0.7599], ["O", 0.4582, 0.8228, 0.694], ["O", 0.4676, 0.9945, 0.6351], ["O", 0.8011, 0.4973, 0.7333], ["O", 0.0102, 0.4918, 0.6386], ["La", 0.3354, 0.2094, 0.7307], ["O", 0.8372, 0.1707, 0.9621], ["O", 0.0145, 0.5113, 0.9643], ["Ta", 0.032, 0.8546, 0.7283], ["La", 0.2833, 0.1362, 0.6571], ["O", 0.3281, 0.8213, 0.9178], ["O", 0.0521, 0.0261, 0.7472], ["La", 0.3732, 0.5283, 0.6706], ["La", 0.4315, 0.642, 0.8714], ["O", 0.0627, 0.1461, 0.8698], ["O", 0.6591, 0.8276, 0.9655]]}, "definitions": "The barrier for holes is the channel's valence edge less the insulator's, and that for electrons is the insulator's conduction edge less the channel's. By our own rule, the glass's valence edge passes over one filled level for every 20 anions, which in oxides usually puts it 0.2 to 0.7 eV under the highest, and with nitrogen can put it further. Its conduction edge passes over up to as many empty levels that are spread over fewer than ten atoms.", "run_times": ["r²SCAN and HSE06 on the channel's crystal (8 atoms): 8 s on 16 vCPUs (Intel Xeon).", "melt, quench and vibrations of the glass with PET-MAD, 6 runs (92 atoms): 777 to 932 s each on 4 vCPUs (Intel Xeon).", "r²SCAN relaxation of the glass in the DFT code, 6 runs (92 atoms): 192 to 1,017 s each on 16 vCPUs (AMD EPYC, Intel Xeon).", "levels of the glass in the DFT code, once with HSE06 and twice with dielectric-dependent PBE0, 6 runs (92 atoms): 218 to 322 s each on 16 vCPUs (AMD EPYC).", "melt and quench of the insulator on the channel with PET-MAD, 10 runs (261 atoms): 638 to 2,493 s each on 16 vCPUs (AMD EPYC, Intel Xeon).", "r²SCAN relaxation of the stack in the DFT code, 10 runs (357 atoms): 313 to 777 s each on 16 vCPUs (AMD EPYC, Intel Xeon)."]}